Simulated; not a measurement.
{"property": "adsorption energy", "adsorbate": "SiMe4", "adsorbate_name": "tetramethylsilane", "adsorbate_formula": "C4H12Si", "surface": "bare CoSi₂(111), ending in a Si–Co–Si trilayer", "series": ["Adsorption of trimethylsilyl compounds, Me3SiX, on bare CoSi₂(111), ending in a Si–Co–Si trilayer, changing the group X", "Adsorption of the methylchlorosilanes on bare CoSi₂(111), ending in a Si–Co–Si trilayer, changing the number of Cl", "Adsorption of the methylsilanes on bare CoSi₂(111), ending in a Si–Co–Si trilayer, changing the number of methyl groups", "Adsorption of the compounds SiX4 on bare CoSi₂(111), ending in a Si–Co–Si trilayer, changing the ligands", "Adsorption of SiMe4 on bare silicides and aluminides, changing the compound"], "definition": "The energy of the slab with one adsorbate, less those of the relaxed clean slab and the free adsorbate, so that a negative one means binding. It has no zero-point, thermal or spin–orbit term.", "method": "Plane-wave PAW DFT, with a dipole correction and Gaussian smearing of 0.2 eV, extrapolated to none. r²SCAN+rVV10 relaxed the slabs at a cutoff of 570 eV with a shifted 3×3 mesh. rev-vdW-DF2 and vdW-DF2 each relaxed the lowest structure and its references again, with no search of its own (so a looser form may be lower in it) and with the slab scaled to its own lattice, at 510 eV (570 for vdW-DF2). The free adsorbate is in a box, at Γ with 0.01 eV of smearing, relaxed from a conformer that the learned potential OrbMol chose. The DFT code's cutoffs are the middle of a smooth edge, and its single points have its search for lower electronic states. The slab's runs have no spin.", "slab": "The slab was cut from the bulk crystal, with 3 Si–Co–Si trilayers. The lowest is held at the bulk's places. Its cell has 54 Si and 27 Co, and one adsorbate on one side, which is 0.91 per nm².", "search": "The learned potential PET-MAD with D3 and another learned potential proposed poses from 240 starts and 48 further moves. DFT took a few steps in 10 trials, and went on to relax 4. The search was for the whole molecule, and didn't look for its reactions, whose products may lie much lower. Starts were put in contact, so a barrier may lie between the gas and a structure here.", "known_errors": "This sort of face wasn't checked against measurements. On others r²SCAN+rVV10 mostly bound small adsorbates too strongly, with mean errors of 23% for atoms, radicals and CO on bare metals, 31% for other molecules there and 41% on bare conducting compounds. Against the RPA on its own structures, on Cu, Ru, Mo and TiN, r²SCAN+rVV10 bound molecules more strongly by 0.42 eV on average (44%, in 38 cases), and atoms and radicals by 0.45 eV (12%, in 17). rev-vdW-DF2 did so by 21% and 13%. In 70 random cases, two searches that were at least as thorough as this one differed by over 0.05 eV in five (by up to 1.2 eV, or about 50%), and in a sixth only one of them found a minimum with the molecule whole. So a lower structure is missed in a few per cent or more. In 25 cases, 1.3 to 2 times the area moved the energy by 0.02 eV on average (1%), and 0.19 at most. On ten metallic faces two more held layers moved CO's and O's energies by 0.06 eV on average (2%), and by 0.13 at most.", "adsorption_energy_eV": {"r²SCAN+rVV10": -0.38, "rev-vdW-DF2": -0.37, "vdW-DF2": -0.36}, "agreement": "The 3 functionals agree on the sign. They span 0.02 eV, or 5% of r²SCAN+rVV10's value.", "in_r²SCAN+rVV10": {"geometry": {"about": "A bond here is a distance within 0.4 Å of the sum of two covalent radii, or 0.3 Å with H.", "binding": "No atom of it is within bonding distance of the surface, and it has no ordinary hydrogen bond.", "pair_that_comes_nearest_to_a_bond_ang": {"adsorbate H to surface Si": 3.13}, "height_of_its_lowest_C_over_the_outermost_Si_ang": 3.47, "largest_move_in_the_slab_but_for_H_ang": {"Co": 0.03}, "shortest_distance_to_its_periodic_images_ang": 6.37}, "parts_of_the_energy_eV": {"straining_the_slab": 0.0, "straining_the_adsorbate": 0.0, "between_its_periodic_images_without_the_slab": 0.0, "joining_the_two_in_those_shapes": -0.38}, "rVV10's_term_within_the_whole_eV": -0.3, "bader_charges_e": {"net_on_the_adsorbate's_atoms": -0.04}, "dipole_of_the_free_adsorbate_debye": 0.0, "work_function_clean_and_covered_eV": [5.33, 5.23], "structure": {"about": "In Å, from the slab's nearest atom, with z along the outward normal.", "cell_ang": [[11.259, 0.0, 0.0], [-5.629, 9.75, 0.0], [0.0, 0.0, 29.0]], "adsorbate": ["Si 1.78 1.09 4.15", "C 1.74 1.09 6.02", "H 1.73 2.11 6.41", "H 2.61 0.59 6.44", "H 0.84 0.59 6.39", "C 3.33 1.97 3.56", "H 4.24 1.49 3.94", "H 3.40 1.98 2.47", "H 3.35 3.01 3.90", "C 1.80 -0.68 3.53", "H 2.67 -1.23 3.91", "H 1.85 -0.72 2.44", "H 0.90 -1.22 3.84", "C 0.27 1.98 3.49", "H 0.23 3.01 3.84", "H -0.65 1.48 3.81", "H 0.26 2.00 2.40"], "nearest_atoms_of_the_slab": ["Si 0.00 0.00 0.00", "Si 1.88 3.25 0.00", "Si 3.75 0.00 0.00", "Si -1.88 3.25 0.02", "Si 1.88 -3.25 0.03", "Si 5.63 3.25 0.03", "Co 1.88 1.08 -0.67", "Co -1.88 1.08 -0.64", "Co 0.00 4.33 -0.64", "Si 0.00 2.17 -1.43", "Co 0.00 -2.17 -0.64", "Si 1.88 -1.09 -1.43"]}}, "as_the_other_functionals_relaxed_it": {"rev-vdW-DF2": {"lattice_longer_by_percent": 0.8, "distance_from_its_H_to_Si_ang": 3.14}, "vdW-DF2": {"lattice_longer_by_percent": 3.1, "distance_from_its_H_to_Si_ang": 3.26}}, "orbital_levels_from_the_vacuum_eV": {"about": "An empty level within 1.2 eV of the vacuum is left out.", "r²SCAN+rVV10": {"free_adsorbate": {"highest_filled": -7.26}}}, "runs_below": "They are those on the slab with its adsorbate, and any that ran out of memory. The references' had like inputs, and are left out with their warnings. The first steps were stopped after six on purpose, which the DFT code can call a failure.", "run_times": ["relaxations with a learned potential, and not DFT (98 atoms): 36 s on one shared H100.", "search for poses with the learned potential PET-MAD-S 1.6.0 and D3 (98 atoms): 1,469 s on 16 vCPUs (AMD EPYC).", "r²SCAN+rVV10 first steps from several poses in the DFT code, 3 runs (98 atoms): 689 to 2,481 s each on 8 vCPUs (AMD EPYC, Intel Xeon).", "r²SCAN+rVV10 relaxation, 3 runs (98 atoms): 132 to 1,977 s each on 8 vCPUs (AMD EPYC, Intel Xeon).", "r²SCAN+rVV10 single point, 2 runs (98 atoms): 313 to 881 s each on 8 vCPUs (AMD EPYC, Intel Xeon).", "rev-vdW-DF2 relaxation (98 atoms): 442 s on 8 vCPUs (AMD EPYC).", "rev-vdW-DF2 single point (98 atoms): 68 s on 8 vCPUs (AMD EPYC).", "vdW-DF2 relaxation (98 atoms): 876 s on 8 vCPUs (AMD EPYC).", "vdW-DF2 single point (98 atoms): 205 s on 8 vCPUs (Intel Xeon)."]}